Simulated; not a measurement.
{"formula": "KCuF3", "space_group": "I4/mcm", "property": "the optical frequencies, with the atoms that move in each", "method": {"name": "lattice dynamics at Γ, starting from the crystal as relaxed in AM05", "program": "VASP 6.6.1", "run_in": "AM05", "as_run": ["VASP calculated the vibrations at Γ from displacements in AM05, for the relaxed crystal, in its magnetic order."], "in_general": "The harmonic frequencies at the zone centre of the primitive cell are calculated in the ground state's own method and magnetic order, for a metal or an insulator. They leave out the longitudinal shift, anharmonicity and the rest of the zone, so they can't show that a crystal is stable. Against 15 or more crystals' measurements, r²SCAN's and HSE06's highest frequency was typically 2 or 3% off, more if soft. Our DFT code gives the force constants, or VASP the forces on displaced atoms, from which our own scripts take them. The scripts impose the crystal's symmetry and the acoustic sum rule, and find the modes.", "caveats": ["The ground state's runs didn't search the filling of the open d or f shell, so a state of lower energy, perhaps with a gap, may have been missed."]}, "notes": ["VASP calculated the vibrations at Γ from displacements in AM05, for the relaxed crystal, in its magnetic order."], "values": {"lowest_optical_vibration_at_Γ_in_cm⁻¹": 66, "highest_vibration_at_Γ_without_the_longitudinal_shift_in_cm⁻¹": 464}, "structure": {"cell": {"a": 5.87, "c": 7.84}, "sites": [["K", "4a", 0, 0, 0.25], ["Cu", "4d", 0, 0.5, 0], ["F", "4b", 0, 0.5, 0.25], ["F", "8h", 0.2288, 0.7288, 0]], "relaxed_in": "AM05", "starting_structure": "a measured one from the Crystallography Open Database"}, "notes_on_the_results": {"notes": ["Optical vibrations at Γ in cm⁻¹, each with the element that has the largest share of its kinetic energy: 66 (×2, 98% F), 77 (100% F), 111 (×2, 75% K), 113 (75% K), 113 (×2, 98% K), 125 (100% K), 155 (×2, 53% F), 175 (92% F), 184 (×2, 58% F), 206 (100% F), 234 (×2, 70% F), 234 (70% F), 237 (×2, 100% F), 273 (100% F), 274 (100% F), 278 (92% Cu), 433 (100% F), 463 (83% F), 464 (×2, 68% F). In a polar crystal these are the transverse frequencies.", "Each element's frequency in cm⁻¹, if one of its atoms moved in every primitive cell, all in step, with the other atoms held, as a root mean square over sites and directions: K 108, Cu 241 and F 258. The root mean square of all the frequencies at Γ, with the three acoustic ones as zero, is 232 cm⁻¹."]}, "run_times": {"this_calculation": ["VASP, AM05 forces in one displaced cell for Γ phonons, 9 runs (20 atoms, 360 k-points, spin-polarised): 7.8 to 36 min each on 16 vCPUs, summing to 2.8 h."]}}